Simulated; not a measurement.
{"formula": "SnSe2", "space_group": "R-3m", "property": "effective masses", "method": {"name": "r²SCAN+rVV10 without spin–orbit coupling or phonons, as the bare bands' conductivity masses, averaged over each edge's carriers at 300 K", "program": "The DFT code and BoltzTraP2 26.3.1"}, "notes": ["A carrier's mass is the harmonic mean over directions.", "The distance to the next band is the least at one k-point, among the states within 0.1 eV of the edge.", "Coordinates of k are in the reciprocal axes of the conventional cell."], "caution": "Some of these results are doubtful; see the notes after them.", "values": {"electron_mass_mₑ": 0.34, "electron_masses_by_direction_mₑ": {"in the ab plane": 0.3, "along c": 0.45}, "electron_density_of_states_mass_mₑ": 0.76, "effective_density_of_conduction_states_at_300_K_per_cm3": 1.7e+19, "conduction_bottom_at": "zone-boundary point k = (0, 0.5, 1)", "distance_to_the_next_conduction_band_eV": 3.56, "hole_mass_mₑ": 0.68, "hole_masses_by_direction_mₑ": {"in the ab plane": 0.9, "along c": 0.46}, "hole_density_of_states_mass_mₑ": 4.0, "effective_density_of_valence_states_at_300_K_per_cm3": 2e+20, "valence_top_at": "near k = (0.15, 0.15, 0)", "distance_to_the_next_valence_band_eV": 0.23}, "measured": ["Measured on SnSe2 (trigonal, P-3m1): electron mass 0.4 m_e.", "Measured on SnSe2 (P-3m1): electron mass 0.4 m_e (single crystal, effective mass, n-type, uncertainty 0.2).", "Measured on SnSe2 (trigonal, P-3m1): electron mass 2.9 m_e (density-of-states)."], "structure": {"cell": {"a": 3.824, "c": 19.027}, "sites": [["Sn", "3a", 0, 0, 0], ["Se", "6c", 0, 0, 0.2506]], "relaxed_in": "r²SCAN+rVV10", "starting_structure": "a calculated one from the Alexandria database"}, "ground_state": {"method": "r²SCAN+rVV10", "program": "dft", "energy_above_hull_meV_per_atom": 6, "magnetic_order": "none"}, "notes_on_the_results": {"notes": ["The valence band comes within 0.02 eV of its top at a point near k = (0.15, 0.15, 0) too.", "HSE06 puts the valence top near k = (0, 0.14, 1.04), so the holes' masses may differ from these.", "The gap of these bands, 0.55 eV, is well under HSE06's with spin–orbit coupling, 0.96, so a light band's mass is probably too light.", "The remaining notes are on the crystal's structure and ground state.", "The crystal's relaxation began in space group C2/m with 3 atoms in the primitive cell, and ended within 0.03 Å of the higher symmetry of space group R-3m.", "The crystal lies 6 meV per atom above another structure of this formula, a measured one (COD 1548807) in space group P-3m1.", "At its size, the gap in r²SCAN+rVV10 is typically 20 to 40% too narrow, by our tests, and can be under half the real one."], "on_the_method": {"known_error": "These bands' gap is far from HSE06's, which our tests don't cover, and a light band's mass can then be off by a factor of two or more."}}, "run_times": {"this_property": ["r²SCAN+rVV10 single point with band energies, 6 runs (3 atoms, 256 k-points): from 5 s (bands at 1 k-point) to 10 s (bands at 261 k-points) on 4 vCPUs (AMD EPYC), summing to 46 s.", "BoltzTraP2, band interpolation and Boltzmann transport (3 atoms, 4 bands, 714 irreducible k-points): 24 s on 4 vCPUs (AMD EPYC).", "Together these used 4.7 vCPU-minutes."]}}